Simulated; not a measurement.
{"formula": "Pu(IO3)4", "space_group": "P4_2/n", "property": "electric field gradients and quadrupole couplings", "method": {"name": "r²SCAN+rVV10", "program": "dft", "known_error": "In our tests on 74 crystals, none a known magnet or with a U, 83 quadrupole couplings lay typically 10% from the measured ones, but small ones can be far off, and in four salts with nearly degenerate d orbitals Fe's Mössbauer splittings were mostly 1.6 to 3 times too large."}, "notes": ["The gradients are for atoms at rest. Vzz is the tensor's principal value of largest size. A coupling is the size of eQVzz/h, for the isotope's tabulated quadrupole moment Q (Stone, IAEA, INDC(NDS)-0833, 2021). A site's number counts its element's sites in the structure's order.", "Spin–orbit coupling is left out, which can move the gradients at and beside Pu and I. In our tests it moved some heavy elements' by next to nothing, and Bi's in Bi₂Se₃ by over half.", "The gradients are those of the magnetic state, whose order, uneven filling of the orbitals or slight distortion can give a site a gradient or an asymmetry that the structure's symmetry forbids. Where it makes a site's atoms differ, the largest is given. An NQR line leaves out the hyperfine field of that order, which would split it.", "The remaining notes are on the crystal's structure and ground state.", "A partly filled 5f shell has several states in r²SCAN, and a calculation can end in one that is up to 0.1 eV per atom above the lowest, with another gap and another ranking of the magnetic orders.", "r²SCAN puts the filled 5f levels of plutonium too high and the empty ones too low, so the real gap may be much wider than r²SCAN's, as it was by 1.5 to 2 eV in our tests of three dioxides.", "r²SCAN+rVV10 can choose the wrong magnetic order, or give one to a crystal that really has none."], "caution": "The crystal's structure or ground state is in some doubt; see the notes after the results.", "values": {"sites": {"Pu": {"Vzz_1e21_V_per_m2": null}, "I": {"Vzz_1e21_V_per_m2": -54.5, "asymmetry": 0.27, "Vzz_axis": "at right angles to c", "isotope": "127I", "quadrupole_coupling_size_MHz": 907, "highest_NQR_line_MHz": 268}, "O1": {"Vzz_1e21_V_per_m2": 14.8, "asymmetry": 0.23, "isotope": "17O", "quadrupole_coupling_size_MHz": 9.13, "highest_NQR_line_MHz": 2.71}, "O2": {"Vzz_1e21_V_per_m2": 14.0, "asymmetry": 0.12, "isotope": "17O", "quadrupole_coupling_size_MHz": 8.64, "highest_NQR_line_MHz": 2.58}, "O3": {"Vzz_1e21_V_per_m2": 13.9, "asymmetry": 0.48, "isotope": "17O", "quadrupole_coupling_size_MHz": 8.6, "highest_NQR_line_MHz": 2.48}}}, "structure": {"origin_choice": 2, "cell": {"a": 9.728, "c": 5.311}, "sites": [["Pu", "2a", 0.25, 0.25, 0.25], ["I", "8g", 0.0285, 0.7494, 0.2206], ["O", "8g", 0.0581, 0.3353, 0.0415], ["O", "8g", 0.0918, 0.3266, 0.5503], ["O", "8g", 0.1256, 0.8355, 0.7536]], "relaxed_in": "r²SCAN+rVV10", "starting_structure": "a measured one from the Crystallography Open Database"}, "ground_state": {"method": "r²SCAN+rVV10", "program": "dft", "energy_above_hull_meV_per_atom": 0, "magnetic_order": "ferromagnetic", "kind_of_order_is_decided_in_this_method": false}, "notes_on_the_results": {"notes": ["In 10²¹ V/m², Vzz comes out as −16.3 (asymmetry 0.00) at Pu. That isn't given as a value, since the f shell may be partly filled, and this calculation can't be relied on for which of its orbitals are filled.", "By Löwdin's projections, I's p orbital along the axis of Vzz holds 1.15 electrons, and the two across it 0.84 each on average. These counts move charge from anions to cations, so they compare only between sites with like neighbours, and to about 0.03 electron. In our tests such counts followed large changes of a gradient, but not always those of about 10%.", "The remaining notes are on the crystal's structure and ground state.", "The ground state's moments on plutonium are the spins alone, without the orbital moments that spin–orbit coupling brings. The real moments on plutonium, and their order, may be quite different, or they may vanish.", "The magnetic order is undecided, since the lowest states are too close to rank with confidence."]}, "run_times": {"this_property": ["r²SCAN+rVV10 single point with electric field gradients (34 atoms, 90 k-points, spin-polarised): 79 s on 16 vCPUs (AMD EPYC).", "r²SCAN+rVV10 single point (34 atoms, 90 k-points, spin-polarised): 84 s on 16 vCPUs (AMD EPYC).", "Together these used 43 vCPU-minutes."]}}